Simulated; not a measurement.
{"formula": "BiF3", "space_group": "Imm2", "property": "spin–orbit splittings at the band edges", "method": {"name": "r²SCAN with spin–orbit coupling", "program": "dft", "known_error": "In our tests on 11 semiconductors with no atom heavier than tellurium, r²SCAN's split-off energies were typically 5% under the measured ones (in Carrier and Wei, arXiv:cond-mat/0403409), while its gaps are usually too narrow, and its spin splittings have had only one test against measurement (Sakano et al., arXiv:1205.3005)."}, "notes": ["The bands, and so the gap, were made self-consistent with spin–orbit coupling, with no atom moved.", "The ground state's gap with the coupling is from another run, whose band edges were sought in another way.", "Coordinates of k are in the reciprocal axes of the conventional cell.", "The remaining notes are on the crystal's structure and ground state.", "Without spin–orbit coupling, the gap in r²SCAN+rVV10 of a compound of Pb, Bi or Po can be far wider than the real one, as it is in PbTe and Bi₂Te₃.", "With spin–orbit coupling a gap in r²SCAN+rVV10 is usually too narrow, so it needn't be nearer the real one than the gap without."], "caution": "The crystal's structure or ground state is in some doubt; see the notes after the results.", "values": {"r²SCAN_gap_without_the_coupling_eV": 5.57, "r²SCAN_gap_with_the_coupling_eV": 4.63, "valence_top_at": "zone-boundary point k = (0.5, 0.5, 0.5)", "conduction_bottom_at": "near k = (0, 0.83, 0)", "valence_spin_splitting_meV": 26, "conduction_spin_splitting_meV": 330, "conduction_spin_splitting_coefficient_α_eV_Å": 1.0}, "structure": {"cell": {"a": 3.85, "b": 6.178, "c": 4.711}, "sites": [["Bi", "2a", 0, 0, 0], ["F", "2b", 0, 0.5, 0.2485], ["F", "4d", 0, 0.2734, 0.7073]], "relaxed_in": "r²SCAN+rVV10", "starting_structure": "a calculated one from the Alexandria database"}, "ground_state": {"method": "r²SCAN+rVV10", "program": "dft", "energy_above_hull_meV_per_atom": 55, "magnetic_order": "none"}, "notes_on_the_results": {"notes": ["Without the coupling, the conduction edge at the zone-boundary point k = (0, 0.5, 0.5) has three levels within 2.98 eV. With it, the second pair of levels there lies 2.32 eV higher than the first, and the third 4.01 eV higher. The closest fit to one threefold level has a split-off energy of 2.24 eV. That doesn't count as a value, since levels so far apart may be unrelated, and fit by chance.", "Without the coupling, the valence edge isn't a threefold level that lies clear of the other bands, so it gets no split-off energy.", "Spins at the valence edge: the band's two branches lie 26 meV apart, with their spins along [0 0 1]. The edge is a valley away from the k-points at which time reversal makes them meet, so it has no linear coefficient. Of such points the band comes nearest to the edge at the zone-boundary point k = (0.5, 0.5, 0), 114 meV lower, near which its branches part by 2αk, with α of 0.12 eV Å roughly along [1 0 0], under 0.05 along [0 0 1], and next to nothing at right angles to both.", "Spins at the conduction edge: the band's two branches lie 328 meV apart. The edge lies 0.169 Å⁻¹ from the zone-boundary point k = (0, 1, 0), where time reversal makes them meet, and 96 meV lower than the band there. Near that point they part by 2αk, with a linear coefficient α of 1.03 eV Å along [0 1 0], 0.34 along [1 0 0], and next to nothing at right angles to both. The spins keep mostly to one axis, along [1 0 0]. Their component along it makes up 100% of their squared length, with each direction of k weighted by its splitting squared. But the spin–orbit field that splits the branches keeps less to one axis than the spins do, since they follow it more fully along some axes than along others. The field's share, which is the largest α² over the sum of α² along α's three principal axes, is 90%, and counts as the overall share. Rashba's pattern makes up 52% of the spins' squared length, with the same weights.", "The remaining notes are on the crystal's structure and ground state.", "The crystal lies 55 meV per atom above another structure of this formula, one from the Materials Project in space group Pnma."]}, "run_times": {"this_property": ["r²SCAN single point, 2 runs (4 atoms): 4 s (144 k-points) and 7 s (640 k-points) on 4 vCPUs (AMD EPYC).", "r²SCAN single point with band energies, 2 runs (4 atoms, 144 k-points): 6 s (bands at 42 k-points) and 9 s (bands at 183 k-points) on 4 vCPUs (AMD EPYC).", "r²SCAN+SOC single point with band energies (4 atoms, 144 k-points, with a search for the band edges over many further k-points): 18 s on 4 vCPUs (Intel Xeon).", "Together these used 2.9 vCPU-minutes."]}}